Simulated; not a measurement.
{"title": "Ordered monolayers of R–COOH (R = undecyl) on bare monoclinic WO₃(001)", "method": "Plane-wave PAW DFT in VASP 6.6.1, at 0 K with no vibrations. rev-vdW-DF2 relaxed the structures, and r²SCAN+rVV10, optB88-vdW and BEEF-vdW are single points on those. The three vdW-DFs use VASP's recommended PAW datasets at 500 eV, and r²SCAN+rVV10 harder ones at 600 eV. The single points have real-space projectors, a dipole correction and on a metal a finer mesh of k-points than the relaxations. Smearing is Gaussian, of 0.15 eV on a metal and otherwise 0.03, and energies are extrapolated to none. At each density, rigid molecules with extended chains were packed from random starts, the learned potential PET-MAD-S with D3 relaxed and varied the best of those, and DFT relaxed the lowest few. The free molecule is the lowest of up to four conformers, with its chain extended. A second search on the potential began from the lowest arrangements of the heads and their protons that it had found with ethyl tails.", "known_errors": "This kind of calculation missed our marks against measured monolayers, each of which was compared at its measured density, or else at the one with the lowest energy per molecule. For 33 layers the change of work function was off by 0.5 to 0.6 eV (69 to 87%, by the functional), mostly too negative, which is about as poor as guessing one value. Only 8 of those were measured from a clean face, and there rev-vdW-DF2 was off by 0.4 eV (56%). The tilts of 22 were off by 23° (109%), mostly too large. The thicknesses of 13 were off by 18%, and the densities of 18 by 19%, both mostly too small. The energies are unchecked. A second, harder search of 55 random layers found a packing over 0.1 eV lower for 3 of them, by up to 0.3 eV (16%). It moved their changes of work function, which depend strongly on the packing, by about 0.14 eV (12%) on average, and by up to 1.6 eV. Finer k-points moved 16 layers' energies by at most 0.02 eV (0.3% on average). The layer is a perfect crystal with at most three molecules in its cell, on a flat face. So small a cell can space the heads unevenly, which overstates a layer's crowding. A real layer has disordered chains, domains and pinholes, and may rebuild the face, as thiolates do on Cu, Ag and Au by binding adatoms. The search started from the stated form of the head, with acidic protons free to move, so another form may be lower. No barrier to forming the layer, or to its falling apart, was calculated. The energies leave out the entropy that a gas loses on binding, and any solvent, so they don't by themselves say which density forms. ", "face": {"name": "bare monoclinic WO₃(001)", "made": "The slab was cut from the bulk crystal, with 4 layers of octahedra, of which the lowest 2 are held. Half of the outer W keep their upright O. Its back is bare and relaxed. It keeps the lattice constants of r²SCAN+rVV10, and was relaxed again in each layer's own cell.", "caveat": "The crystal's relaxed lattice is up to 2.5% from the measured one (Acta Cryst. B 25, 1420), and the slab's W planes lie 3 to 4% further apart than in that relaxed crystal."}, "molecule": {"formula": "C₁₂H₂₄O₂", "smiles": "OC(=O)CCCCCCCCCCC", "R": "undecyl"}, "equation": "R–COOH → RCOO* + H*", "notation": "* marks what is on the face, and a negative energy is downhill from the clean face and the gas. The H* is on one of the face's anions. A tilt is from the face's normal, and the thickness runs from the clean face's highest atom to each molecule's highest, both other than H, and is averaged over the cell's molecules. The change of work function is that of the vacuum level over the face, against that under the slab. It leaves out band bending.", "layers": [{"molecules_per_nm²": 3.69, "area_per_molecule_Å²": 27.1, "molecules_in_the_cell": 2, "k_points": "2×2", "energy_of_the_equation_per_molecule_eV": {"rev-vdW-DF2": -2.14, "r²SCAN+rVV10": -2.23, "optB88-vdW": -2.63, "BEEF-vdW": -1.59}, "energy_per_area_in_rev-vdW-DF2_eV_per_nm²": -7.9, "change_of_work_function_eV": {"rev-vdW-DF2": -1.97, "r²SCAN+rVV10": -2.01, "optB88-vdW": -1.98, "BEEF-vdW": -1.96}, "tilt_of_each_tail_degrees": [49, 49], "thickness_Å": 9.9, "gauche_bonds_within_the_cell's_tails": 0, "each_molecule's_bonds_to_the_face_Å": ["O–W 2.25", "O–W 2.22"], "packings_relaxed_with_the_potential": 460, "DFT's_other_packings_above_it_eV_per_molecule": [0.02, 0.08], "doubts": ["Some of these results are doubtful; see the notes after them."], "notes_on_the_results": {"doubts": ["Protons moved as it relaxed. In each cell the molecules have given none to the face, where by the equation they give 2. The values are of the relaxed structure."]}}, {"molecules_per_nm²": 1.84, "area_per_molecule_Å²": 54.2, "molecules_in_the_cell": 1, "k_points": "2×2", "energy_of_the_equation_per_molecule_eV": {"rev-vdW-DF2": -2.01, "r²SCAN+rVV10": -2.12, "optB88-vdW": -2.45, "BEEF-vdW": -1.54}, "energy_per_area_in_rev-vdW-DF2_eV_per_nm²": -3.7, "change_of_work_function_eV": {"rev-vdW-DF2": -1.28, "r²SCAN+rVV10": -1.31, "optB88-vdW": -1.29, "BEEF-vdW": -1.28}, "tilt_of_each_tail_degrees": [71], "thickness_Å": 5.9, "gauche_bonds_within_the_cell's_tails": 0, "each_molecule's_bonds_to_the_face_Å": ["O–W 2.17"], "packings_relaxed_with_the_potential": 240, "DFT's_other_packings_above_it_eV_per_molecule": [0.01, 0.41], "doubts": ["Some of these results are doubtful; see the notes after them."], "notes_on_the_results": {"doubts": ["Protons moved as it relaxed. In each cell the molecules have given none to the face, where by the equation they give 1. The values are of the relaxed structure."]}}], "between_the_densities": {"molecules_per_nm²_with_the_lowest_energy_per_molecule": {"rev-vdW-DF2": 3.69, "r²SCAN+rVV10": 3.69, "optB88-vdW": 3.69, "BEEF-vdW": 3.69}, "one_density_is_within_0.05_eV_of_the_lowest_in_every_method": true, "energy_of_each_added_molecule_eV": {"from 1.84 to 3.69 per nm²": {"rev-vdW-DF2": -2.3, "r²SCAN+rVV10": -2.4, "optB88-vdW": -2.8, "BEEF-vdW": -1.6}}, "note": "An added molecule's energy is a small difference between two layers, which magnifies their errors several times."}, "structure_of_one_layer": {"molecules_per_nm²": 3.69, "cell_Å": [[5.187, 5.208, 0.0], [-5.229, 5.208, 0.0], [0.0, 0.0, 54.0]], "atoms_Å": ["O -0.80 6.32 1.00 held", "O -1.10 1.44 1.01 held", "O 2.88 4.85 2.70 held", "O -2.56 7.49 2.78 held", "O -4.86 5.13 2.78 held", "W 4.05 6.33 2.66 held", "W -1.08 6.26 2.66 held", "O -2.29 4.81 2.75 held", "O 0.05 7.77 3.19 held", "W -3.74 3.76 3.41 held", "W 1.56 3.66 3.41 held", "O 0.37 5.11 3.17 held", "O 2.63 7.51 3.17 held", "O 0.11 2.53 3.24 held", "O 4.07 5.95 4.96 held", "O -1.42 6.23 4.98 held", "O 1.92 3.69 5.10 held", "O -3.69 4.07 5.10 held", "O 0.40 7.39 6.67 held", "O -2.21 2.54 6.73 held", "O 0.05 4.71 6.72 held", "W -1.01 6.20 6.66 held", "W -1.07 1.10 6.66 held", "O 0.46 2.13 6.73 held", "O 2.63 5.15 7.22 held", "W 1.60 3.62 7.29 held", "W -3.71 3.69 7.29 held", "O -0.02 9.96 7.22 held", "O -2.19 7.70 7.23 held", "O -2.53 5.11 7.28 held", "O -0.68 6.24 8.86 held", "O -0.98 1.37 8.87 held", "O 1.50 8.46 9.00", "O 1.20 3.58 9.01", "O 3.12 4.64 10.55", "O -2.56 7.25 10.64", "O -4.63 5.13 10.66", "W 4.21 6.15 10.59", "W -1.03 6.18 10.59", "O -2.04 4.60 10.64", "O 0.02 7.74 11.13", "W 1.59 8.76 11.16", "W 1.58 3.58 11.17", "O 0.55 5.15 11.12", "O 2.66 7.22 11.10", "O 0.08 2.48 11.21", "O 4.18 5.79 12.77", "O -1.32 6.10 12.78", "O 2.01 3.57 12.88", "O -3.50 3.88 12.90", "O 0.61 7.18 14.47", "O -1.96 2.43 14.64", "O 0.12 4.52 14.57", "W -0.90 6.08 14.50", "W 4.29 6.06 14.51", "O 0.66 1.92 14.53", "O 2.71 5.06 15.03", "W 1.70 3.47 15.08", "W 1.70 8.70 15.07", "O 0.08 9.73 14.96", "O -1.97 7.62 15.04", "O -2.45 5.04 15.10", "O 1.62 8.37 16.80", "O 1.33 3.40 16.80", "O -0.49 6.09 16.71", "C -0.99 6.68 17.70", "O -0.37 7.69 18.27", "C -2.26 6.24 18.37", "C -1.93 5.35 19.59", "C -3.20 4.73 20.18", "C -2.91 3.76 21.32", "C -4.16 3.05 21.84", "C -3.88 2.08 22.98", "C -5.13 1.35 23.48", "C -4.85 0.40 24.64", "C -6.09 -0.33 25.14", "C -5.82 -1.26 26.32", "C -7.08 -1.98 26.82", "H -2.85 5.67 17.63", "H -2.82 7.13 18.69", "H -1.41 5.95 20.35", "H -1.25 4.54 19.28", "H -3.88 5.53 20.53", "H -3.74 4.20 19.37", "H -2.17 3.01 20.98", "H -2.42 4.31 22.15", "H -4.65 2.51 21.00", "H -4.90 3.81 22.17", "H -3.12 1.34 22.65", "H -3.41 2.63 23.82", "H -5.88 2.10 23.80", "H -5.58 0.79 22.64", "H -4.39 0.96 25.48", "H -4.08 -0.35 24.33", "H -6.54 -0.91 24.31", "H -6.86 0.41 25.43", "H -5.37 -0.68 27.15", "H -5.06 -2.01 26.03", "H -7.54 -2.58 26.02", "H -6.86 -2.65 27.66", "H -7.83 -1.25 27.16", "O -5.69 7.70 18.44", "C -6.37 6.76 17.81", "O -5.98 6.35 16.70", "C -7.55 6.21 18.54", "C -7.16 5.25 19.67", "C -8.42 4.63 20.29", "C -8.13 3.65 21.42", "C -9.39 2.97 21.95", "C -9.12 1.99 23.09", "C -10.37 1.28 23.60", "C -10.09 0.32 24.76", "C -11.34 -0.40 25.27", "C -11.06 -1.35 26.43", "C -12.32 -2.06 26.94", "H -8.18 5.69 17.80", "H -8.12 7.06 18.96", "H -6.59 5.80 20.44", "H -6.51 4.45 19.28", "H -9.09 5.43 20.65", "H -8.98 4.11 19.49", "H -7.41 2.88 21.07", "H -7.62 4.18 22.25", "H -9.89 2.43 21.12", "H -10.11 3.74 22.29", "H -8.37 1.24 22.77", "H -8.64 2.54 23.93", "H -11.12 2.03 23.92", "H -10.84 0.72 22.77", "H -9.63 0.88 25.60", "H -9.34 -0.42 24.44", "H -11.80 -0.97 24.43", "H -12.10 0.35 25.58", "H -10.60 -0.78 27.26", "H -10.31 -2.10 26.12", "H -12.79 -2.64 26.13", "H -12.09 -2.76 27.76", "H -13.07 -1.34 27.30", "H 0.46 7.94 17.70", "H 0.29 2.85 17.81"]}, "run_times": ["rev-vdW-DF2 relaxation of a molecule in VASP, with the learned potential PET-MAD-S choosing the steps, 2 runs (38 atoms): 547 to 549 s each on 32 vCPUs (AMD EPYC).", "single points of a molecule in VASP, in rev-vdW-DF2, optB88-vdW, BEEF-vdW (38 atoms): 533 s on 32 vCPUs (AMD EPYC).", "single points of a molecule in VASP, in r²SCAN+rVV10 (38 atoms): 637 s on 32 vCPUs (AMD EPYC).", "search over packings with the learned potential PET-MAD-S and D3, 6 runs (86 to 140 atoms): 781 to 1,796 s each on 32 vCPUs (AMD EPYC, Intel Xeon).", "rev-vdW-DF2 relaxation in VASP, with the learned potential PET-MAD-S choosing the steps, 9 runs (64 to 140 atoms): 1,177 to 7,925 s each on 32 vCPUs (AMD EPYC, Intel Xeon).", "single points in VASP, in rev-vdW-DF2, optB88-vdW, BEEF-vdW, 3 runs (64 to 140 atoms): 714 to 944 s each on 32 vCPUs (AMD EPYC, Intel Xeon).", "single points in VASP, in r²SCAN+rVV10, 3 runs (64 to 140 atoms): 818 to 1,711 s each on 32 vCPUs (AMD EPYC, Intel Xeon).", "single points in VASP, in rev-vdW-DF2, with spin, 2 runs (102 to 140 atoms): 455 to 913 s each on 32 vCPUs (AMD EPYC).", "search over packings with the learned potential PET-MAD-S and D3, 6 runs (75 to 102 atoms): 401 to 788 s each on 16 vCPUs (AMD EPYC, Intel Xeon)."]}